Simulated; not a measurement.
{"formula": "Ba3V2O8", "space_group": "R-3m", "property": "relaxed structure and ground state", "method": {"name": "optB88-vdW", "program": "VASP 6.6.1", "in_general": "The crystal is relaxed with density functional theory in VASP, a plane-wave PAW code, using optB88-vdW, a nonlocal van der Waals functional, with spin. DFT starts from a learned potential's guess (PET-MAD or PET-OMat) where that lies near the starting structure, and from the starting structure too where the guess goes far. A few collinear magnetic orders are tried wherever a moment survives, and the relaxation keeps the starting symmetry unless such an order lowers it. All this is at 0 K, for perfectly ordered crystals, without zero-point energy, spin–orbit coupling or a Hubbard U. VASP gives the energies, forces and stresses, and our own optimiser moves the atoms and the cell, with the stress corrected for the finite cutoff."}, "structure": {"cell": {"a": 5.793, "c": 21.374}, "sites": [["Ba", "3a", 0, 0, 0], ["Ba", "6c", 0, 0, 0.2052], ["V", "6c", 0, 0, 0.4072], ["O", "6c", 0, 0, 0.3272], ["O", "18h", 0.162, 0.838, 0.5655]], "relaxed_in": "optB88-vdW", "starting_structure": "a measured one from the Crystallography Open Database", "before_relaxation": {"space_group": "R-3m", "cell": {"a": 5.773, "c": 21.339}, "sites": [["Ba", "3a", 0, 0, 0], ["Ba", "6c", 0, 0, 0.2051], ["V", "6c", 0, 0, 0.4073], ["O", "6c", 0, 0, 0.3282], ["O", "18h", 0.1616, 0.8384, 0.5655]]}}, "values": {"volume_Å3_per_atom": 15.93, "density_g_per_cm3": 5.15, "formation_energy_eV_per_atom": -3.177, "band_gap_eV": 3.7, "least_direct_gap_eV": 3.87, "magnetic_order": "none"}, "measured": ["Measured at an unlisted temperature: a = 5.773 Å and c = 21.339 Å (Solid State Sciences 10, 370, 2008; COD 9017819). The relaxed volume is 0.9% larger. In the measured cell, the relaxed fractional coordinates put every atom within 0.03 Å of its measured place."], "notes_on_the_results": {"notes": ["Relaxed Ba₃V₂O₈: space group R-3m, 13 atoms in the primitive cell, 15.93 Å³ per atom, 5.15 g/cm³", "Neighbours: Ba1 has 12 O (6 at 2.76 and 6 at 3.35 Å). Ba2 has 10 O (1 at 2.61, 3 at 2.81 and 6 at 2.95 Å). V has 4 O (1 at 1.71 and 3 at 1.73 Å) [VO₄ tetrahedron]. O1 has 1 V at 1.71 Å and 4 Ba (1 at 2.61 and 3 at 3.35 Å). O2 has 1 V at 1.73 Å and 4 Ba (1 at 2.76, 1 at 2.81 and 2 at 2.95 Å). The shortest Ba–V distance is 3.54 Å, Ba–Ba 3.73 Å and V–V 3.97 Å.", "Formation energy: −3.177 eV per atom, from bcc Ba (space group Im-3m), bcc V (space group Im-3m) and O₂ molecules.", "Magnetism: no moments survive from a start with parallel spins.", "Band gap (optB88-vdW): 3.70 eV, indirect, from the zone-boundary point k = (0, 0, 1.5) to the zone-boundary point k = (0.5, 0, 0.5). The least direct gap is 3.87 eV, at the zone-boundary point k = (0.5, 0, 0.5). Here k is in the reciprocal axes of the conventional cell."]}, "run_times": {"this_calculation": ["VASP, optB88-vdW single point, 2 runs (13 atoms): 48 s (25 k-points, spin-polarised, light settings) and 2.0 min (108 k-points) on 16 vCPUs (AMD EPYC).", "The learned potential PET-OMat, finite-difference Hessian to precondition DFT's relaxation (13 atoms): 9 s on 4 vCPUs (Intel Xeon).", "VASP, optB88-vdW relaxation (13 atoms, 25 k-points, 4 steps): 2.2 min on 16 vCPUs (AMD EPYC).", "VASP, optB88-vdW single point with band energies (13 atoms, 4×4×4 k-mesh, bands at 117 k-points): 4.4 min on 16 vCPUs (AMD EPYC).", "Together these used 2.5 vCPU-hours."]}}